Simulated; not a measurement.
{"formula": "Hf2Co7", "space_group": "Fmmm", "property": "relaxed structure and formation energy", "method": {"name": "r²SCAN", "program": "dft", "known_error": "On magnetic metals in our tests, it missed measured formation enthalpies by 0.08 eV per atom and volumes by 2% on average. Its competing phases and elements may have used one too. Put on one zero, their energies agreed within 0.13 meV per atom in nine of ten, but about one magnetic run in fifty ended in another state."}, "notes": ["A learned potential took the relaxation's first steps, and DFT finished it. No distortion of lower symmetry was looked for, except any that an order of spins or orbitals brings, so the crystal may be unstable against one.", "The values with spin–orbit coupling rest on a further run, with no atom moved and the spins started along c. All the others leave it out.", "The hull is built from a list of measured and predicted phases of these elements, in the same method. Most of those were relaxed by a learned potential and then loosely by DFT, which in a few left the potential's cell as it was.", "In our tests the cohesive energies of 22 transition metals missed by 0.4 eV per atom on average, and a compound carries its elements' errors in proportion.", "The states at the Fermi level are averaged over about 0.1 eV.", "A label such as Co1 counts that element's sites, in the structure's order.", "The formation energy is relative to hcp Hf and ferromagnetic fcc Co (lower in r²SCAN than its usual form).", "r²SCAN puts the magnetic metals Cr, Fe and Co too low in energy beside many of their compounds, so one that has been made can seem unstable, most of all where that element is among its competing phases. In our tests, the formation energies of CoSb, Co₂P, Zr₂Co, HfCo₂, FeGe, FeSi and Cr₃Si lay about 0.1 to 0.2 eV per atom above measured ones, but those of Pt's alloys with Cr or Fe (CrPt₃, FePt, FePt₃ and Fe₃Pt) lay about as far below.", "r²SCAN can give a metal moments that are too large, or that the real one lacks, and can choose the wrong order."], "structure": {"cell": {"a": 4.545, "b": 8.482, "c": 12.003}, "sites": [["Hf", "8i", 0, 0, 0.3631], ["Co", "4a", 0, 0, 0], ["Co", "8e", 0.25, 0.25, 0], ["Co", "16m", 0, 0.1666, 0.1729]], "relaxed_in": "r²SCAN", "before_relaxation": {"source": "a calculated one from the Materials Project", "space_group": "C2/m", "cell": {"a": 4.631, "b": 8.297, "c": 12.069, "beta": 94.41}, "sites": [["Hf", "4i", 0.2101, 0, 0.1171], ["Hf", "4i", 0.2602, 0, 0.384], ["Co", "4i", 0.264, 0, 0.7512], ["Co", "8j", 0.0137, 0.2502, 0.7495], ["Co", "8j", 0.1983, 0.3325, 0.0766], ["Co", "8j", 0.2271, 0.1662, 0.5773]]}}, "values": {"formation_energy_eV_per_atom": -0.199, "energy_above_hull_meV_per_atom": 23, "cohesive_energy_eV_per_atom": 5.29, "band_gap_eV": 0.0, "states_at_fermi_level_per_eV_per_atom": 0.92, "unenhanced_sommerfeld_coefficient_mJ_per_K2_per_mol_of_atoms": 2.18, "density_g_per_cm3": 11.05, "volume_Å3_per_atom": 12.85, "magnetic_order": "ferromagnetic", "kind_of_order_is_decided_in_this_method": true, "net_moment_μB_per_formula_unit": 9.76, "formation_energy_with_spin_orbit_eV_per_atom": -0.203, "band_gap_with_spin_orbit_eV": 0.0, "states_at_fermi_level_with_spin_orbit_per_eV_per_atom": 0.92, "dimensions_of_bonding": 3, "is_polar": false, "nearest_neighbours_Å": {"Co–Co": 2.27, "Hf–Co": 2.68}, "neighbours": {"Hf": "14 Co at 2.68 to 2.91 Å and 1 Hf at 3.29 Å", "Co1": "8 Co (4 at 2.41 and 4 at 2.51 Å) and 4 Hf at 2.80 Å [icosahedron]", "Co2": "8 Co (2 at 2.27, 2 at 2.41 and 4 at 2.47 Å) and 4 Hf at 2.91 Å [icosahedron]", "Co3": "9 Co at 2.33 to 2.93 Å and 4 Hf (1 at 2.68, 2 at 2.71 and 1 at 2.86 Å)"}, "lowest_mixture_of_other_formulas": [{"formula": "Hf6Co23", "space_group": "Fm-3m", "share_of_atoms": 0.948, "formation_energy_eV_per_atom": -0.211, "structure_is_from": "the Materials Project"}, {"formula": "HfCo", "space_group": "Pm-3m", "share_of_atoms": 0.052, "formation_energy_eV_per_atom": -0.412, "structure_is_from": "the Materials Project"}], "energy_above_that_mixture_meV_per_atom": 23}, "notes_on_the_results": {"notes": ["The crystal's relaxation began in space group C2/m with 18 atoms in the primitive cell, and ended within 0.03 Å of the higher symmetry of space group Fmmm.", "No other structure of this formula was found to lie lower."]}, "run_times": {"relaxation_and_ground_state": ["r²SCAN single point (18 atoms, 50 k-points, spin-polarised): 64 s on 4 vCPUs (AMD EPYC).", "r²SCAN single point, 18 runs: from 9 s (18 atoms, 243 k-points, light settings) to 4.4 min (36 atoms, 120 k-points, spin-polarised, light settings) on 16 vCPUs, summing to 23 min.", "r²SCAN relaxation, 5 runs (18 atoms, spin-polarised): from 88 s (384 k-points, 5 steps) to 3.5 min (192 k-points, 10 steps) on 16 vCPUs (AMD EPYC), summing to 13 min.", "r²SCAN single point, with its SCF unconverged, 4 runs (18 atoms, 243 k-points, spin-polarised, light settings): 4.6 to 11 min each on 16 vCPUs, summing to 32 min.", "r²SCAN single point, 4 runs (18 atoms, 243 k-points, spin-polarised, light settings): 3.3 to 28 min each on 32 vCPUs, summing to 50 min.", "r²SCAN single point with band energies, 2 runs (9 atoms, 756 k-points, spin-polarised): 38 s (bands at 254 k-points) and 40 s (bands at 255 k-points) on 16 vCPUs (AMD EPYC).", "r²SCAN single point with density of states (9 atoms, 180 k-points, 1,440-point k-mesh for the density of states, spin-polarised): 20 s on 16 vCPUs (AMD EPYC).", "r²SCAN+SOC single point with density of states (9 atoms, 180 k-points, 1,440-point k-mesh for the density of states): 4.6 min on 16 vCPUs (AMD EPYC).", "Together these used 47 vCPU-hours."]}}